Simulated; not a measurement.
{"formula": "SrCuIrO5", "space_group": "C2/c", "property": "phonon spectrum", "method": {"name": "harmonic phonons by finite displacements in r²SCAN", "program": "Our DFT code for the forces and phonopy 4.13 for the interpolation, with our own scripts for the force constants and sums", "known_error": "In our tests of r²SCAN, 11 of 136 crystals with a measured structure had an imaginary mode, and in 7 crystals whose lowest mode was at 20i to 73i cm⁻¹, VASP's lay within 9 cm⁻¹ of it."}, "notes": ["The force constants are from frozen waves at 6 distinct wavevectors, on a superlattice that is at least 11 Å across.", "The electrons are smeared by 0.15 eV, which weakens any anomaly that comes from the Fermi surface.", "The zone's boundary is listed only where a wave doubles the cell.", "The k-points can move a metal's low modes far: in our tests a denser mesh raised one by half in one metal, and made a large imaginary one real in another.", "The spectrum is that of this magnetic state, and weak moments that the real metal lacks could hide an instability.", "The dispersion's lines are in the reciprocal axes of the conventional cell, and run from Γ up to the wave that doubles the primitive cell. A point with * is interpolated, which is least sure for the lowest branches, and can make a real mode imaginary.", "A negative frequency is an imaginary one.", "Wavevectors q are in the reciprocal axes of the conventional cell. After ≡ comes the shortest equivalent one.", "The values leave out spin–orbit coupling.", "The remaining notes are on the crystal's structure and ground state.", "r²SCAN binds monovalent Cu in oxides too weakly against divalent Cu and the metal, by about 0.1 eV for each Cu atom in our test against measurement. So it makes Cu₂O unstable against CuO and Cu, though the real one is stable.", "Without a U, r²SCAN can turn an insulating oxide or halide with moments into a metal.", "The magnetic orders were compared without spin–orbit coupling, which is strong on Ir, and can change which is lowest.", "r²SCAN can give a metal moments that are too large, or that the real one lacks, and can choose the wrong order."], "caution": "Some of these results are doubtful; see the notes after them.", "values": {"has_imaginary_modes": true, "most_imaginary_frequency_cm-1": -50, "most_imaginary_at": "q = (1, 0, 0) ≡ (0, 1, 0)", "highest_frequency_cm-1": 760, "optical_frequencies_at_gamma_cm-1": [18, 33, 46, 78, 116, 117, 134, 146, 153, 163, 172, 189, 195, 211, 218, 227, 228, 244, 281, 303, 304, 314, 319, 341, 351, 358, 359, 372, 390, 400, 414, 447, 450, 476, 499, 534, 538, 573, 580, 594, 634, 655, 674, 679, 759], "frequencies_at_zone_boundary_cm-1": {"q = (1, 0, 0) ≡ (0, 1, 0)": [-50, 21, 48, 65, 80, 109, 116, 129, 132, 132, 141, 159, 160, 160, 173, 187, 195, 196, 238, 252, 255, 278, 300, 313, 314, 317, 333, 342, 364, 369, 388, 389, 412, 437, 443, 444, 472, 517, 541, 554, 583, 595, 600, 635, 647, 653, 673, 756], "q = (1/2, 1/2, 0)": [11, 51, 56, 72, 81, 83, 104, 109, 117, 131, 133, 149, 152, 164, 181, 187, 212, 212, 231, 235, 255, 275, 294, 309, 319, 321, 328, 333, 339, 363, 384, 399, 413, 438, 441, 465, 468, 504, 556, 558, 574, 585, 596, 635, 655, 662, 678, 759], "q = (1, 0, 1/2) ≡ (0, 1, 1/2)": [31, 31, 77, 77, 93, 93, 109, 109, 136, 136, 143, 143, 158, 158, 185, 185, 211, 211, 250, 250, 261, 261, 309, 309, 310, 310, 344, 344, 373, 373, 381, 381, 417, 417, 471, 471, 485, 485, 545, 545, 582, 582, 629, 629, 648, 648, 724, 724], "q = (0, 0, 1/2)": [38, 38, 45, 45, 76, 76, 94, 94, 135, 135, 156, 156, 169, 169, 185, 185, 206, 206, 232, 232, 257, 257, 302, 302, 336, 336, 348, 348, 366, 366, 370, 370, 423, 423, 440, 440, 481, 481, 540, 540, 570, 570, 643, 643, 652, 652, 729, 729], "q = (1/2, 1/2, 1/2)": [40, 45, 53, 65, 90, 92, 108, 113, 123, 129, 145, 153, 166, 167, 184, 185, 210, 212, 227, 242, 247, 260, 308, 314, 316, 320, 332, 336, 352, 354, 384, 397, 428, 435, 440, 468, 473, 485, 555, 559, 573, 575, 634, 634, 648, 656, 724, 729]}, "dispersion_cm-1": {"(ζ, 0, 0)": {"ζ = 0": [0, 0, 0, 18, 33, 46, 78, 116, 117, 134, 146, 153, 163, 172, 189, 195, 211, 218, 227, 228, 244, 281, 303, 304, 314, 319, 341, 351, 358, 359, 372, 390, 400, 414, 447, 450, 476, 499, 534, 538, 573, 580, 594, 634, 655, 674, 679, 760], "ζ = 1/2*": [33, 35, 59, 65, 79, 79, 105, 113, 117, 122, 146, 151, 160, 167, 183, 187, 201, 207, 231, 240, 253, 276, 297, 308, 309, 324, 329, 337, 341, 364, 390, 394, 415, 437, 438, 462, 468, 507, 558, 562, 565, 585, 595, 635, 655, 665, 677, 759], "ζ = 1": [-50, 21, 48, 65, 80, 109, 116, 129, 132, 132, 141, 159, 160, 160, 173, 187, 195, 196, 238, 252, 255, 278, 300, 313, 314, 317, 333, 342, 364, 369, 388, 389, 412, 437, 443, 444, 472, 517, 541, 554, 583, 595, 600, 635, 647, 653, 673, 756]}, "(0, ζ, 0)": {"ζ = 0": [0, 0, 0, 18, 33, 46, 78, 116, 117, 134, 146, 153, 163, 172, 189, 195, 211, 218, 227, 228, 244, 281, 303, 304, 314, 319, 341, 351, 358, 359, 372, 390, 400, 414, 447, 450, 476, 499, 534, 538, 573, 580, 594, 634, 655, 674, 679, 760], "ζ = 1/2*": [-47, 20, 44, 46, 73, 92, 94, 122, 123, 135, 144, 152, 152, 165, 184, 196, 198, 213, 225, 237, 253, 283, 299, 306, 319, 322, 339, 346, 359, 361, 381, 384, 406, 434, 444, 447, 477, 504, 535, 555, 567, 584, 596, 634, 651, 670, 676, 758], "ζ = 3/4*": [-50, 25, 47, 59, 79, 102, 116, 127, 130, 133, 137, 154, 155, 165, 175, 188, 196, 205, 233, 247, 254, 281, 299, 308, 318, 319, 335, 343, 363, 367, 386, 386, 410, 438, 442, 445, 474, 513, 538, 554, 584, 586, 596, 634, 649, 660, 674, 756], "ζ = 1": [-50, 21, 48, 65, 80, 109, 116, 129, 132, 132, 141, 159, 160, 160, 173, 187, 195, 196, 238, 252, 255, 278, 300, 313, 314, 317, 333, 342, 364, 369, 388, 389, 412, 437, 443, 444, 472, 517, 541, 554, 583, 595, 600, 635, 647, 653, 673, 756]}, "(0, 0, ζ)": {"ζ = 0": [0, 0, 0, 18, 33, 46, 78, 116, 117, 134, 146, 153, 163, 172, 189, 195, 211, 218, 227, 228, 244, 281, 303, 304, 314, 319, 341, 351, 358, 359, 372, 390, 400, 414, 447, 450, 476, 499, 534, 538, 573, 580, 594, 634, 655, 674, 679, 760], "ζ = 1/12*": [-3, 11, 21, 24, 36, 49, 78, 114, 116, 137, 147, 153, 162, 172, 189, 196, 210, 216, 224, 231, 244, 282, 303, 306, 314, 318, 342, 352, 358, 359, 372, 389, 401, 415, 445, 451, 476, 498, 534, 539, 571, 580, 598, 635, 655, 671, 683, 759], "ζ = 1/4*": [17, 24, 40, 44, 58, 65, 85, 102, 114, 149, 152, 153, 158, 173, 187, 201, 201, 210, 222, 241, 242, 280, 300, 309, 317, 324, 341, 356, 359, 361, 373, 383, 407, 421, 438, 452, 477, 491, 536, 540, 566, 577, 617, 640, 653, 663, 698, 753], "ζ = 1/2": [38, 38, 45, 45, 76, 76, 94, 94, 135, 135, 156, 156, 169, 169, 185, 185, 206, 206, 232, 232, 257, 257, 302, 302, 336, 336, 348, 348, 366, 366, 370, 370, 423, 423, 440, 440, 481, 481, 540, 540, 570, 570, 643, 643, 652, 652, 729, 729]}}, "density_of_states": {"bin_width_cm-1": 40, "percent_of_modes": [3, 7, 7, 9, 8, 7, 5, 7, 8, 6, 5, 6, 2, 4, 5, 3, 5, 1, 2], "percent_imaginary": 0.7}, "mean_frequency_cm-1": null, "zero_point_energy_meV_per_atom": null, "vibrational_entropy_J_per_K_mol_atoms": null, "isochoric_heat_capacity_J_per_K_mol_atoms": null}, "structure": {"cell": {"a": 6.293, "b": 9.405, "c": 7.209, "beta": 108.37}, "sites": [["Sr", "4e", 0, 0.3402, 0.25], ["Cu", "4e", 0, 0.6829, 0.25], ["Ir", "4a", 0, 0, 0], ["O", "4e", 0, 0.0743, 0.25], ["O", "8f", 0.0873, 0.1882, 0.5919], ["O", "8f", 0.19, 0.4459, 0.9436]], "relaxed_in": "r²SCAN", "starting_structure": "a calculated one from the Alexandria database"}, "ground_state": {"method": "r²SCAN", "program": "our DFT code", "energy_above_hull_meV_per_atom": 62, "magnetic_order": "antiferromagnetic"}, "notes_on_the_results": {"notes": ["The imaginary modes weren't calculated again with more k-points, although too few can make one where the bands are steep.", "There are imaginary modes at 1 of the 6 wavevectors that were calculated. The lowest calculated mode is 50i cm⁻¹ at the zone-boundary point q = (1, 0, 0) ≡ (0, 1, 0). It has 55% of its kinetic energy on Sr, 25% on Cu and 20% on O. So in r²SCAN the crystal would distort at 0 K, but that functional can invent such a mode in a magnetic metal. In our test it gave a stable ferromagnet (hcp Co) a mode of about 250i cm⁻¹ in two codes, where PBEsol has a real one at 266 cm⁻¹.", "The sums over the modes don't count as values, since they need every mode to be real. With every imaginary mode, which is 0.7% of all, taken as a real one of the same size, the sums over the zone give a mean frequency of 325 cm⁻¹, a zero-point energy of 60.5 meV per atom, and at 298 K an entropy of 23.1 and a heat capacity of 19.7 J/(K·mol of atoms). The lowest gap in the spectrum runs from 284 to 294 cm⁻¹.", "It's calculated as a metal, without LO–TO splitting, so if the real crystal has a gap, the top of each band of modes may be too low.", "The forces are those of its calculated antiferromagnetic order at 0 K.", "The remaining notes are on the crystal's structure and ground state.", "Spin–orbit coupling takes the ground state's density of states at the Fermi level from 0.17 to 0.28 per eV per atom."]}, "run_times": {"this_property": ["Our DFT code, r²SCAN single point, 122 runs (spin-polarised): from 21 s (32 atoms, 96 k-points) to 3.8 min (64 atoms, 48 k-points) on 16 vCPUs, summing to 2.5 h.", "phonopy, phonon spectrum and thermal properties from given force constants (16 atoms): 3 s on 4 vCPUs (AMD EPYC).", "phonopy, phonon density of states from given force constants (16 atoms): 2 s on 4 vCPUs (AMD EPYC).", "phonopy, phonon dispersion from given force constants (16 atoms): 2 s on 4 vCPUs (AMD EPYC).", "Together these used 40 vCPU-hours."]}}